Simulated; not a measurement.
{"title": "On fluorinated β-Ga₂O₃(010), with 11.6 F per nm², one Ga atom takes 2 I in exchange for the surface's halide", "sort": "ligand exchange", "process": "A model of a step in thermal atomic layer etching. Materials and reagents are varied systematically, so this pair needn't be a known or workable etch.", "surface": "fluorinated β-Ga₂O₃(010), with 11.6 F per nm². The reacting atom is one of the top Ga atoms, chosen for its bonds to F. It starts with 3 F and 2 O as neighbours, of which no F is terminal.", "notation": "Each energy is that of its equation's right side less the left, so it's negative where energy is released. What isn't in square brackets is a gas.", "series": [{"series": "On fluorides and fluorinated surfaces, a metal atom takes 2 I in exchange for the surface's halide", "what_changes": "the surface", "here": "fluorinated β-Ga₂O₃(010), with 11.6 F per nm²"}, {"series": "On fluorinated β-Ga₂O₃(010), with 11.6 F per nm², one Ga atom takes 2 of an anionic ligand in exchange for the surface's halide", "what_changes": "the ligand", "here": "I"}, {"series": "On fluorinated β-Ga₂O₃(010), with 11.6 F per nm², one Ga atom takes one I after another", "what_changes": "their number", "here": 2}], "method": {"slab": "The slab was cut from the bulk crystal, with 6 planes, of which the lowest 2 are held. Some of the top layer's O were each exchanged for two F, at places that were sought with the learned potential PET-MAD and ranked in r²SCAN+rVV10. Its back has the same ending, which is held too. For this record DFT relaxed all but the 48 held atoms of the slab's 136 (Ga₄₈O₅₆F₃₂), in a periodic cell of 11.59 by 12.21 Å at 104° (1.37 nm²) that is 30 Å high.", "dft": "Plane-wave PAW DFT in our DFT code, with a cutoff of 570 eV (around which the plane waves fade out), the Γ point alone, Gaussian smearing of 0.02 eV and a dipole correction. Each gas is one molecule in a box, at the same cutoff. Structures were converged on r²SCAN+rVV10's own forces, to 0.03 eV/Å unless a doubt says otherwise, by our optimiser, in which a learned potential only chooses the next point. Each energy is then a single point with a search for lower electronic states, magnetic ones included. The values in HSE06-D3(BJ), rev-vdW-DF2, RPBE and ωB97M-V are such single points on r²SCAN+rVV10's structures, and not those methods' own minima or saddles. RPBE has no dispersion term, so can put a state that dispersion binds, as it does a large adsorbed molecule, far too high.", "search": "Each changed surface was searched with the potential PET-MAD-S 1.6, learned from r²SCAN without spin, with D3(BJ) added, in 144 to 624 relaxations from random starts, short hot dynamics, ligands placed anew and hops of anions. Only forms in which every ligand is whole and bonded to the reacting atom, and no other metal atom has moved by over 1.6 Å, were counted. Those counts include a deeper search, from new starts and with more moves of anions, for the surface with 2 I on its Ga atom and 2 F fewer and the surface without its Ga atom and 3 F. The vacancy was also searched without the limit on moves. Molecules' shapes and spins were searched with the learned potential OrbMol-v2. DFT relaxed the lowest one or few of each, and its own lowest is given. A lower form may exist."}, "known_errors": ["This sort missed our check against the temperatures at which chlorosilanes and TiCl₄ begin to etch fluoride powders, which tests only an order. Over 17 cases, the energy of an atom's whole removal from one flat face in r²SCAN+rVV10 put 28 of 38 like pairs (74%) in the measured order, where the mark was 75% and chance gives 50%. Those cases rest on seven slabs, and no other ligand or sort of surface was tested.", "A search with twice the effort and another seed led DFT to a form of one of the changed surfaces over 0.1 eV lower in 11 of 46 repeated cases (by up to 1.33 eV). Those repeats were made without any deeper search. On halides, slabs with 1.5 to 2.1 times the atoms changed 12 cases' energies by 0.076 eV on average (2.1% of their mean size), and by at most 0.22. VASP, on the same structures and where it found the same total moments, changed 26 cases' energies by 0.035 eV on average (1.3% of their mean size), and by at most 0.18. A finer k-mesh changed 24 cases' energies by 0.007 eV on average (0.2% of their mean size), and by at most 0.08.", "With two or more ligands on the atom, one search alone can miss a far lower form. ", "Molecules and crystals passed our check of the changes between like cases, against measured or tabulated enthalpies, which include the vibrations that these energies lack. r²SCAN+rVV10's mean errors, with their shares of the enthalpies' mean size, were 0.17 eV (5%) for 19 sublimations of halides, 0.10 eV (9%) for 13 gaseous dimers and adducts, 0.31 eV (33%) for 9 gas reactions that each exchange two to four F for Cl (half of it from InF₃ alone) and 0.33 eV (35%) for 4 reactions that form gaseous acetylacetonates. In the first two groups its values mostly lie above the enthalpies. On r²SCAN+rVV10's structures the four shares were 4, 8, 50 and 52% in HSE06-D3(BJ); 11, 10, 39 and 46% in rev-vdW-DF2; 43, 42, 41 and 53% in RPBE; 4, 5, 35 and 24% in ωB97M-V.", "Energies are electronic ones, extrapolated to no smearing, with no zero-point, thermal or entropy terms and no spin–orbit coupling. They hold for this slab and coverage, and the slab's size wasn't varied for this case.", "These are differences between minima. No barrier was calculated, nor any decomposition of the ligands, and each gas is the one written molecule, though some would condense or form larger ones."], "values": [{"quantity": "energy to take up the last ligand from its acid", "definition": "[the surface with 1 I on its Ga atom and 1 F fewer] + HI → [the surface with 2 I on its Ga atom and 2 F fewer] + HF", "eV": {"r²SCAN+rVV10": 0.27, "HSE06-D3(BJ)": -0.04, "rev-vdW-DF2": 0.17, "RPBE": 0.37, "ωB97M-V": 0.23}, "agreement": "The 4 methods with dispersion disagree on the sign, and span 0.31 eV, or 115% of r²SCAN+rVV10's value. RPBE, without dispersion, has the same sign as r²SCAN+rVV10."}, {"quantity": "energy for the atom to leave with its ligands", "definition": "[the surface with 2 I on its Ga atom and 2 F fewer] → [the surface without its Ga atom and 3 F] + GaFI₂", "eV": {"r²SCAN+rVV10": 4.23, "HSE06-D3(BJ)": 4.01, "rev-vdW-DF2": 3.37, "RPBE": 1.14, "ωB97M-V": 4.2}, "agreement": "The 4 methods with dispersion agree on the sign, and span 0.86 eV, or 20% of r²SCAN+rVV10's value. RPBE, without dispersion, has the same sign as r²SCAN+rVV10."}, {"quantity": "energy for the atom to leave as its plain halide", "definition": "[the starting surface] → [the surface without its Ga atom and 3 F] + GaF₃", "eV": {"r²SCAN+rVV10": 4.97, "HSE06-D3(BJ)": 4.35, "rev-vdW-DF2": 3.98, "RPBE": 2.21, "ωB97M-V": 4.9}, "agreement": "The 4 methods with dispersion agree on the sign, and span 0.99 eV, or 20% of r²SCAN+rVV10's value. RPBE, without dispersion, has the same sign as r²SCAN+rVV10."}, {"quantity": "energy of the whole removal from this site", "definition": "[the starting surface] + 2 HI → [the surface without its Ga atom and 3 F] + GaFI₂ + 2 HF", "eV": {"r²SCAN+rVV10": 3.76, "HSE06-D3(BJ)": 2.96, "rev-vdW-DF2": 2.79, "RPBE": 1.02, "ωB97M-V": 3.71}, "agreement": "The 4 methods with dispersion agree on the sign, and span 0.97 eV, or 26% of r²SCAN+rVV10's value. RPBE, without dispersion, has the same sign as r²SCAN+rVV10."}, {"quantity": "energy of the vacancy's healing", "definition": "[the surface without its Ga atom and 3 F] → [the surface without its Ga atom and 3 F, with its other metal atoms free to change sites]", "eV": {"r²SCAN+rVV10": -1.22, "HSE06-D3(BJ)": -1.05, "rev-vdW-DF2": -0.94, "RPBE": -0.64, "ωB97M-V": -1.12}, "agreement": "The 4 methods with dispersion agree on the sign, and span 0.28 eV, or 23% of r²SCAN+rVV10's value. RPBE, without dispersion, has the same sign as r²SCAN+rVV10."}, {"quantity": "dimerisation energy of the product", "definition": "2 GaFI₂ → (GaFI₂)₂", "eV": {"r²SCAN+rVV10": -1.63, "HSE06-D3(BJ)": -1.51, "rev-vdW-DF2": -1.31, "RPBE": -0.86, "ωB97M-V": -1.6}, "agreement": "The 4 methods with dispersion agree on the sign, and span 0.32 eV, or 20% of r²SCAN+rVV10's value. RPBE, without dispersion, has the same sign as r²SCAN+rVV10."}, {"quantity": "energy to take up the last ligand from another reagent", "definition": "[the surface with 1 I on its Ga atom and 1 F fewer] + SiI₄ → [the surface with 2 I on its Ga atom and 2 F fewer] + SiFI₃", "eV": {"r²SCAN+rVV10": -0.3, "HSE06-D3(BJ)": -0.41, "rev-vdW-DF2": -0.33, "RPBE": -0.11, "ωB97M-V": -0.35}, "agreement": "The 4 methods with dispersion agree on the sign, and span 0.11 eV, or 37% of r²SCAN+rVV10's value. RPBE, without dispersion, has the same sign as r²SCAN+rVV10."}, {"quantity": "energy of the whole removal from this site by that reagent", "definition": "[the starting surface] + 2 SiI₄ → [the surface without its Ga atom and 3 F] + GaFI₂ + 2 SiFI₃", "eV": {"r²SCAN+rVV10": 2.62, "HSE06-D3(BJ)": 2.21, "rev-vdW-DF2": 1.79, "RPBE": 0.06, "ωB97M-V": 2.56}, "agreement": "The 4 methods with dispersion agree on the sign, and span 0.83 eV, or 32% of r²SCAN+rVV10's value. RPBE, without dispersion, has the same sign as r²SCAN+rVV10."}], "notes": ["In the search for the surface with 2 I on its Ga atom and 2 F fewer, the learned potential met a form 0.78 eV below its own lowest, in which a ligand was no longer bonded to the reacting atom, and which DFT didn't calculate. That form was passed over, so the state may be metastable.", "With 2 I, a ligand is mainly bonded to a neighbouring Ga atom.", "The energies of leaving and removal are to the vacancy at the atom's own site. Adding the energy of healing gives them once its neighbours have moved."], "states": {"about": "All of these are r²SCAN+rVV10's, unless a key names another method. An atom's number is its place in the cell, and a bonded neighbour is any atom within about 1.3 times the sum of the covalent radii. A slab's gap and edges are those of the whole thin slab at its k-points, surface states and underside included, so they aren't the material's own. Where a molecule has no bound empty level, its LUMO is a state of its box. The dipole is the whole cell's, and is positive where its positive end is on top. Numbers differ from state to state. Positions are those of the reacting atom, its ligands and their bonded neighbours, or of the atoms around a vacancy, with the vacuum along +z.", "each": [{"state": "the starting surface", "formula": "Ga₄₈O₅₆F₃₂", "bonded_neighbours_Å": {"Ga125": "O102 1.85, O116 1.87, F109 1.93, F131 1.94, F129 1.98"}, "bonds_that_tie_it_to_the_surface_Å": {"Ga125": [1.85, 1.87, 1.93, 1.94, 1.98]}, "bader_charges_e": {"Ga125": 2.11}, "gap_eV": {"r²SCAN+rVV10": 3.34, "HSE06-D3(BJ)": 4.58}, "band_edges_from_the_vacuum_eV": {"r²SCAN+rVV10": {"highest_filled": -8.92, "lowest_empty": -5.59}, "HSE06-D3(BJ)": {"highest_filled": -9.83, "lowest_empty": -5.24}}, "dipole_e_Å": 0.0, "positions_Å": "O102 4.33 -0.01 13.62; F109 5.69 2.14 14.81; O116 2.88 2.11 14.84; Ga125 4.26 0.91 15.23; F129 5.79 0.00 16.08; F131 2.89 0.00 16.27"}, {"state": "the surface with 1 I on its Ga atom and 1 F fewer", "formula": "Ga₄₈O₅₆IF₃₁", "other_starts_relaxed_by_dft_lie_higher_by_eV": [0.19], "bonded_neighbours_Å": {"Ga125": "O116 1.84, O102 1.87, F109 1.99, F130 2.00, I136 2.65"}, "bonds_that_tie_it_to_the_surface_Å": {"Ga125": [1.84, 1.87, 1.99, 2.0]}, "ligands'_bonds_to_metal_atoms_Å": ["I: I136–Ga125 2.65, I136–Ga126 2.65"], "rise_from_its_starting_place_Å": 0.06, "bader_charges_e": {"Ga125": 1.89, "I136": -0.23}, "gap_eV": {"r²SCAN+rVV10": 3.1, "HSE06-D3(BJ)": 3.96}, "dipole_e_Å": 0.21}, {"state": "the surface with 2 I on its Ga atom and 2 F fewer", "formula": "Ga₄₈O₅₆I₂F₃₀", "other_starts_relaxed_by_dft_lie_higher_by_eV": [0.0, 0.18], "bonded_neighbours_Å": {"Ga125": "O116 1.83, O102 1.87, F109 1.93, I136 2.63, I135 3.16"}, "bonds_that_tie_it_to_the_surface_Å": {"Ga125": [1.83, 1.87, 1.93]}, "ligands'_bonds_to_metal_atoms_Å": ["I: I135–Ga125 3.16, I135–Ga127 2.54", "I: I136–Ga125 2.63, I136–Ga126 2.62"], "rise_from_its_starting_place_Å": 0.06, "bader_charges_e": {"Ga125": 1.75, "I135": -0.33, "I136": -0.22, "sum over the ligands": -0.55}, "gap_eV": {"r²SCAN+rVV10": 2.06, "HSE06-D3(BJ)": 2.85}, "band_edges_from_the_vacuum_eV": {"r²SCAN+rVV10": {"highest_filled": -7.22, "lowest_empty": -5.17}, "HSE06-D3(BJ)": {"highest_filled": -7.69, "lowest_empty": -4.84}}, "dipole_e_Å": 0.25, "positions_Å": "O102 4.32 0.05 13.69; F109 5.70 2.17 14.78; O116 2.80 2.10 14.90; Ga125 4.23 1.02 15.29; Ga126 7.46 -0.96 15.26; Ga127 1.44 -0.98 15.30; I135 2.25 -0.02 17.51; I136 5.86 0.01 17.09"}, {"state": "HI", "formula": "HI", "bonded_neighbours_Å": {"H1": "I2 1.61"}, "bader_charges_e": {"H1": -0.06, "I2": 0.06}}, {"state": "HF", "formula": "HF", "bonded_neighbours_Å": {"H1": "F2 0.92"}, "bader_charges_e": {"H1": 0.72, "F2": -0.72}}, {"state": "the surface without its Ga atom and 3 F", "formula": "Ga₄₇O₅₆F₂₉", "other_starts_relaxed_by_dft_lie_higher_by_eV": [0.31], "bonded_neighbours_Å": {"Ga125": "F129 1.74, O103 1.90, O102 1.94, O115 1.96, O113 2.07", "O115": "Ga117 1.78, Ga99 1.89, Ga125 1.96", "O102": "Ga81 1.84, Ga98 1.87, Ga125 1.94", "Ga117": "F131 1.72, F110 1.94, O115 1.78, O90 1.88", "F129": "Ga125 1.74", "F127": "Ga124 1.72", "Ga97": "O112 1.91, O101 1.92, O85 1.93, O105 2.07, O73 2.13, F110 1.94", "Ga124": "F127 1.72, F109 1.87, O114 1.83, O101 1.87"}, "gap_eV": {"r²SCAN+rVV10": 3.19, "HSE06-D3(BJ)": 4.46}, "dipole_e_Å": -0.48, "positions_Å": "Ga97 4.27 13.74 13.60; O102 1.35 11.76 13.66; O115 -0.17 13.72 14.86; Ga117 1.11 14.94 15.05; Ga124 4.48 10.82 15.21; Ga125 -0.06 11.77 14.98; F127 4.19 11.77 16.62; F129 -0.16 11.69 16.72"}, {"state": "GaFI₂", "formula": "GaI₂F", "bonded_neighbours_Å": {"Ga1": "F2 1.73, I4 2.44, I3 2.44"}, "bader_charges_e": {"Ga1": 1.36, "F2": -0.71, "I3": -0.33, "I4": -0.33}, "homo_lumo_gap_eV": {"r²SCAN+rVV10": 4.22, "HSE06-D3(BJ)": 4.92}, "positions_Å": "Ga1 8.34 8.26 7.86; F2 9.01 8.66 6.31; I3 7.00 6.22 7.98; I4 8.82 9.78 9.70"}, {"state": "GaF₃", "formula": "GaF₃", "bonded_neighbours_Å": {"Ga1": "F4 1.72, F2 1.72, F3 1.72"}, "bader_charges_e": {"Ga1": 2.07, "F4": -0.69}}, {"state": "the surface without its Ga atom and 3 F, with its other metal atoms free to change sites", "formula": "Ga₄₇O₅₆F₂₉", "other_starts_relaxed_by_dft_lie_higher_by_eV": [0.27, 0.5], "bonded_neighbours_Å": {"Ga124": "O112 1.88, O114 1.89, O102 1.91, O103 1.95, F127 1.94", "O114": "Ga116 1.81, Ga124 1.89, Ga99 1.94", "O102": "Ga81 1.82, Ga98 1.89, Ga124 1.91", "Ga116": "F130 1.72, F126 1.92, O114 1.81, O90 1.85", "F127": "Ga125 1.87, Ga124 1.94", "Ga97": "O85 1.89, O111 1.89, O101 1.93, O105 2.02, O73 2.20, F126 1.94", "Ga98": "O86 1.87, O112 1.88, O102 1.89, O107 1.96, O74 1.98", "Ga125": "F128 1.86, F127 1.87, F110 1.90, F109 1.90, O103 2.02, O104 2.03"}, "gap_eV": {"r²SCAN+rVV10": 3.37, "HSE06-D3(BJ)": 4.61}, "dipole_e_Å": -0.31}, {"state": "(GaFI₂)₂", "formula": "Ga₂I₄F₂", "bonded_neighbours_Å": {"Ga1": "F6 1.92, F2 1.92, I4 2.45, I3 2.45", "Ga5": "F2 1.92, F6 1.92, I8 2.45, I7 2.45"}, "bader_charges_e": {"Ga1": 1.44, "Ga5": 1.44, "F6": -0.75, "I8": -0.34}}, {"state": "SiI₄", "formula": "SiI₄", "bonded_neighbours_Å": {"Si1": "I5 2.44, I3 2.44, I2 2.44, I4 2.44"}, "bader_charges_e": {"Si1": 2.04, "I5": -0.51}}, {"state": "SiFI₃", "formula": "SiI₃F", "bonded_neighbours_Å": {"Si1": "F2 1.58, I5 2.42, I3 2.42, I4 2.42"}, "bader_charges_e": {"Si1": 2.5, "F2": -0.87, "I5": -0.54}}]}, "run_times": ["r²SCAN+rVV10 relaxation in our DFT code, with the learned potential PET-MAD choosing the steps, 12 runs (132 to 136 atoms): 33 to 250 s each on 16 vCPUs (AMD EPYC, AMD EPYC 9755, Intel Xeon, Intel Xeon 6975P-C).", "r²SCAN+rVV10 single point in our DFT code, with a search for lower electronic states, 12 runs (132 to 136 atoms): 56 to 163 s each on 16 vCPUs (AMD EPYC, Intel Xeon, Intel Xeon 6975P-C).", "search for low forms with the learned potential PET-MAD and D3(BJ), 6 runs (132 to 136 atoms): 1,260 to 3,575 s each on 16 vCPUs (AMD EPYC, Intel Xeon).", "search for low forms with the learned potential PET-MAD and D3(BJ), 3 runs (132 to 136 atoms): 1,759 to 1,982 s each on 32 vCPUs (AMD EPYC, Intel Xeon).", "rev-vdW-DF2 single point in our DFT code, with a search for lower electronic states, 5 runs (132 to 136 atoms): 44 to 100 s each on 16 vCPUs (AMD EPYC, Intel Xeon 6975P-C).", "RPBE single point in our DFT code, with a search for lower electronic states, 5 runs (132 to 136 atoms): 32 to 85 s each on 16 vCPUs (AMD EPYC, Intel Xeon, Intel Xeon 6975P-C).", "HSE06-D3(BJ) single point in our DFT code, with a search for lower electronic states, 3 runs (132 to 136 atoms): 14 to 20 s each on one H200.", "ωB97M-V single point in our DFT code, with a search for lower electronic states, 3 runs (132 to 136 atoms): 28 to 46 s each on one H200.", "HSE06-D3(BJ) single point in our DFT code, with a search for lower electronic states (136 atoms): 295 s on 16 vCPUs (AMD EPYC).", "ωB97M-V single point in our DFT code, with a search for lower electronic states (136 atoms): 4,003 s on 16 vCPUs (Intel Xeon).", "HSE06-D3(BJ) single point in our DFT code, with a search for lower electronic states (136 atoms): 28 s on one H100.", "ωB97M-V single point in our DFT code, with a search for lower electronic states (136 atoms): 46 s on one H100.", "search for a molecule's low forms with the learned potential OrbMol-v2, 7 runs (2 to 7 atoms): 9 to 25 s each on 8 vCPUs (AMD EPYC, Intel Xeon).", "r²SCAN+rVV10 relaxation of a molecule in our DFT code, with the learned potential OrbMol-v2 choosing the steps, 7 runs (2 to 8 atoms): 12 to 29 s each on 16 vCPUs (AMD EPYC, Intel Xeon).", "r²SCAN+rVV10 single point of a molecule in our DFT code, with a search for lower electronic states, 6 runs (2 to 5 atoms): 29 to 197 s each on 8 vCPUs (AMD EPYC, Intel Xeon).", "rev-vdW-DF2 single point of a molecule in our DFT code, with a search for lower electronic states, 6 runs (2 to 5 atoms): 18 to 135 s each on 8 vCPUs (AMD EPYC, Intel Xeon).", "RPBE single point of a molecule in our DFT code, with a search for lower electronic states, 6 runs (2 to 5 atoms): 9 to 48 s each on 8 vCPUs (AMD EPYC, Intel Xeon).", "HSE06-D3(BJ) single point of a molecule in our DFT code, with a search for lower electronic states, 3 runs (2 to 4 atoms): 19 to 23 s each on 8 vCPUs (AMD EPYC).", "ωB97M-V single point of a molecule in our DFT code, with a search for lower electronic states, 3 runs (2 to 4 atoms): 61 to 90 s each on 8 vCPUs (AMD EPYC).", "HSE06-D3(BJ) single point of a molecule in our DFT code, with a search for lower electronic states, 2 runs (4 to 8 atoms): 27 to 40 s each on 16 vCPUs (AMD EPYC).", "ωB97M-V single point of a molecule in our DFT code, with a search for lower electronic states, 2 runs (4 to 8 atoms): 91 to 228 s each on 16 vCPUs (Intel Xeon).", "r²SCAN+rVV10 single point of a molecule in our DFT code, with a search for lower electronic states (8 atoms): 122 s on 16 vCPUs (Intel Xeon).", "rev-vdW-DF2 single point of a molecule in our DFT code, with a search for lower electronic states (8 atoms): 26 s on 16 vCPUs (Intel Xeon).", "RPBE single point of a molecule in our DFT code, with a search for lower electronic states (8 atoms): 36 s on 16 vCPUs (Intel Xeon).", "HSE06-D3(BJ) single point of a molecule in our DFT code, with a search for lower electronic states, 2 runs (5 atoms): 11 to 17 s each on one H200.", "ωB97M-V single point of a molecule in our DFT code, with a search for lower electronic states, 2 runs (5 atoms): 18 to 20 s each on one H200."]}